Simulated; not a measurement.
{"formula": "Rh7Ir3", "space_group": "C2/m", "property": "plasma frequency and Fermi velocity", "method": {"name": "r²SCAN", "program": "The DFT code and BoltzTraP2 26.3.1", "known_error": "In our tests on 28 metals, its plasma frequencies missed the measured ones by 13% in the median and were mostly too high, most of all in the magnets Fe and FeSn, at 1.7 and 2.6 times the measured."}, "caution": "Some of these results are doubtful; see the notes after them.", "structure": {"cell": {"a": 13.745, "b": 3.811, "c": 5.392, "beta": 101.24}, "sites": [["Rh", "2a", 0, 0, 0], ["Rh", "4i", 0.1994, 0, 0.5995], ["Rh", "4i", 0.3995, 0, 0.1997], ["Rh", "4i", 0.4009, 0, 0.7009], ["Ir", "2c", 0, 0, 0.5], ["Ir", "4i", 0.2012, 0, 0.1003]], "relaxed_in": "r²SCAN", "starting_structure": "a calculated one from the Alexandria database"}, "values": {"plasma_frequency_eV": null, "rms_fermi_velocity_1e5_m_per_s": null, "resistivity_times_mean_free_path_1e-16_ohm_m2": null}, "ground_state": {"method": "r²SCAN", "program": "dft", "energy_above_hull_meV_per_atom": 9, "magnetic_order": "none"}, "notes_on_the_results": {"notes": ["The sums over the Fermi surface are at 300 K, without spin–orbit coupling. The plasma frequency is Drude's, unscreened. All electrons are taken to have one mean free path λ, which isn't calculated. Correlations that make electrons heavier are left out. The figures below failed a check, so they are only a guide, and aren't given as values.", "The plasma frequency is 8.46 eV at 5° from c, 8.26 along b and 7.35 at 5° from the normal to the bc plane, with a root mean square of 8.04. The root-mean-square velocity is 5.52 × 10⁵ m/s. On their own k-mesh, these sums have 1.13 states per eV and atom at the Fermi level.", "The resistivity times λ is 4.15 × 10⁻¹⁶ Ω m² at 5° from c, 4.31 along b and 5.25 at 5° from the normal to the bc plane, with a harmonic mean of 4.52.", "These figures aren't quite converged: between the two densest k-meshes that were used, the lowest, the middle and the highest plasma frequency differ by 0.42, 0.47 and 0.42 eV, and their root mean square by 5%.", "These figures fail our check of the slopes at some points, where the interpolated ones are about 7% too shallow."]}, "run_times": {"this_property": ["r²SCAN single point with band energies, 24 runs (10 atoms, 360 k-points): from 9 s (bands at 163 k-points) to 39 s (bands at 432 k-points) on 16 vCPUs, summing to 6.8 min.", "BoltzTraP2, band interpolation and Boltzmann transport, 3 runs (10 atoms, 12 bands): from 6 s (163 irreducible k-points) to 15 s (1,152 irreducible k-points) on 4 vCPUs (Intel Xeon), summing to 29 s.", "BoltzTraP2, band interpolation and Boltzmann transport, 2 runs (10 atoms, 12 bands): 35 s (3,302 irreducible k-points) and 5.4 min (9,967 irreducible k-points) on 32 vCPUs (AMD EPYC).", "Together these used 5.0 vCPU-hours."]}}